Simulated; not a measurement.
{"material": "Pm-3m LaSn₃(100) on Cmcm ZrSi₂(010)", "family": "joints between two conductors", "design": {"substrate": "ZrSi2", "film": "LaSn3", "fit": 1}, "method": "One abrupt interface between two stoichiometric slabs in vacuum, at 0 K, with the film strained to the substrate. Indices are on the axes of each space group's standard setting. Each crystal was relaxed beforehand in r²SCAN+rVV10 in VASP. The learned potential PET-MAD ranked its faces and endings, and with D3 chose the arrangement, and but for magnetic metals and some other magnets set the film's thinning and inner displacements and each slab's far face, which DFT holds as they are. r²SCAN+rVV10 in our DFT code (PAW, 480 eV, dipole correction) relaxed up to 6 Å on each side of the interface, and the same atoms of each slab alone, for up to three pairs of endings. The values are those of the pair with the highest work of separation less the cost of its two cuts, which is the potential's less what the bare slabs gain in DFT.", "check_against_measurements": {"summary": "The works were compared with published values for 30 pairs. The 6 pairs of solid elements, whose values rest on estimated surface energies, were 0.27 J/m² off (root mean square), but the 24 of a metal on a carbide, nitride or boride, mostly measured as liquid drops and then raised by 28% (the median by which the solid metals' calculated surface energies exceed their liquids' measured surface tensions), were 1.3 J/m² too high on average, and their differences hardly beat predicting none (1.15 against 1.26 J/m²). The work functions of 41 faces, nearly all of elements, were 0.31 eV off, and 0.11 eV too low on average. Works between other compounds, and the distance, are unchecked. About a fifth of the library was added after this comparison: most of its magnets, ordered alloys and semimetals, every crystal of over 24 atoms, and those with Pr, Nd or a noble gas.", "properties": {"work of separation": {"bar": "missed, with an error in a change of 1.18 J/m², against a bar of 0.45 and 1.44 for predicting no change", "least_change_taken_as_resolved": "1.45 J/m²"}, "contact potential": {"bar": "missed, with an error in a change of 0.41 eV, against a bar of 0.30 and 0.82 for predicting no change", "least_change_taken_as_resolved": "0.45 eV"}}}, "warnings": ["Nothing tests how far the two crystals would react in time, or whether this interface could be grown. Other faces, endings or oxygen contents can give very different values."], "caution": "Some of these results are doubtful; see the notes after them.", "substrate": {"formula": "ZrSi2", "space_group": "Cmcm", "lattice_lengths_A": [3.682, 14.811, 3.664], "face": "(010)", "cells_in_the_ending": 1, "outer_planes_before_relaxing": "Zr, Si at 0.8 Å, Si at 2.3 Å", "on_the_relaxed_bare_face": "each element's outermost atom lies at a depth of 0.0 Å for Si and 0.7 Å for Zr", "bare_work_function_eV": 4.34}, "film": {"formula": "LaSn3", "space_group": "Pm-3m", "lattice_lengths_A": [4.781, 4.781, 4.781], "face": "(100)", "cells_in_the_ending": 1, "outer_planes_before_relaxing": "Sn₂, LaSn at 2.4 Å", "on_the_relaxed_bare_face": "each element's outermost atom lies at a depth of 0.0 Å for Sn and 2.8 Å for La", "note": "The lattice lengths are the unstrained crystal's, and the bare levels the strained film's.", "bare_work_function_eV": 4.54}, "fit": "5 cells of LaSn₃(100) on 8 of ZrSi₂(010), with [02-1] along [101], in 107.9 Å² and 156 atoms; the film is strained by −2.6% and −3.1% in the plane and +3.3% along its normal", "values": {"work_of_separation_J_per_m2": 2.18, "shortest_distance_across_A": 2.76, "contact_potential_eV": 0.2}, "standard_errors": {"work_of_separation_J_per_m2": 0.09, "contact_potential_eV": 0.51, "shortest_distance_across_A": 0.05}, "definitions": {"work_of_separation_J_per_m2": "The energy to part the interface into two relaxed slabs, with the film still strained.", "shortest_distance_across_A": "The shortest distance between an atom of the substrate and one of the film.", "contact_potential_eV": "The film's work function less the substrate's, on the bare faces that join.", "standard_errors": "Rough allowances for tied endings, a field in a slab, charge in r²SCAN's bands or a semimetal's gap on the k-mesh. They aren't statistical, and leave out the method's own error."}, "search": ["the learned potential PET-MAD, with D3's dispersion, relaxed 48 placings of 6 pairs of endings, and has a work of separation of 2.31 J/m² for this one", "ZrSi₂ ends, before relaxing and in one cell of its face, in Zr, Si at 0.8 Å, Si at 2.3 Å", "LaSn₃ ends, before relaxing and in one cell of its face, in Sn₂, LaSn at 2.4 Å"], "other_endings": ["in the same DFT with ZrSi₂ ending in Si, Zr at 0.8 Å, Si₂ at 2.9 Å and LaSn₃ ending in LaSn, Sn₂ at 2.4 Å, which ranks 0.23 J/m² behind: contact potential −0.81 eV and work of separation 2.00 J/m², with a bare work function of 4.29 eV for ZrSi₂, a bare work function of 3.47 eV for LaSn₃ and Sn–Si nearest across (its joined cell's furthest atom, of Sn, moved 0.63 Å)", "in the same DFT with LaSn₃ ending in LaSn, Sn₂ at 2.4 Å, which ranks 0.27 J/m² behind: contact potential −0.87 eV and work of separation 1.87 J/m², with a bare work function of 3.47 eV for LaSn₃ and Sn–Si nearest across (its joined cell's furthest atom, of Sn, moved 0.91 Å; less sure, for a rearranged bare slab)", "another pair of endings ties with the first, in this ranking or in the potential's alone, so its values could have come first"], "bonding": "shortest distance across 2.76 Å (Sn–Si, the film's atom first); contacts within 1.17 times their covalent radii and 0.7 Å of both atoms' shortest: Sn–Si 1.9 per nm² at 2.76–2.77 Å, Sn–Zr 22.2 per nm² at 2.87–3.39 Å", "structure": {"cell_A": [[7.327, 7.364, 0.0], [-7.327, 7.364, 0.0], [0.0, 0.0, 40.32]], "symbols": "Si Si Zr Si Si Zr Si Si Zr Si Si Zr Si Si Zr Si Si Zr Si Si Zr Si Si Zr Si Si Zr Si Si Zr Si Si Zr Si Si Zr Si Si Zr Si Si Zr Si Si Zr Si Si Zr Si Si Zr Si Si Zr Si Si Zr Si Si Zr Si Si Zr Si Si Zr Si Si Zr Si Si Zr Si Si Zr Si Si Zr Si Si Zr Si Si Zr Si Si Zr Si Si Zr Si Si Zr Si Si Zr La Sn Sn Sn La Sn Sn Sn La Sn Sn Sn La Sn Sn Sn La Sn Sn Sn La Sn Sn Sn La Sn Sn Sn La Sn Sn Sn La Sn Sn Sn La Sn Sn Sn La Sn Sn Sn La Sn Sn Sn La Sn Sn Sn La Sn Sn Sn La Sn Sn Sn", "substrate_atoms": 96, "positions_from_the_learned_potential_A": [[-2.75, 5.52, 6.6], [-0.91, 3.68, 6.6], [-0.92, 5.52, 8.78], [-2.75, 3.68, 9.52], [-0.92, 7.36, 11.08], [-2.75, 5.52, 11.87], [-2.75, 7.36, 14.01], [-0.92, 5.52, 14.01], [-0.92, 3.69, 16.14], [-2.74, 5.51, 17.02], [-0.91, 5.51, 18.61], [-2.71, 7.36, 19.19], [-2.75, 9.2, 6.6], [-0.91, 7.36, 6.6], [-0.92, 9.2, 8.78], [-2.75, 7.36, 9.52], [-0.92, 11.05, 11.08], [-2.75, 9.21, 11.87], [-2.75, 11.05, 14.01], [-0.92, 9.21, 14.01], [-0.91, 7.36, 16.13], [-2.76, 9.2, 16.93], [-0.91, 9.21, 18.42], [-2.76, 11.02, 19.18], [0.91, 1.84, 6.6], [-4.58, 7.36, 6.6], [-4.58, 9.2, 8.78], [-6.41, 7.36, 9.52], [2.75, 3.68, 11.08], [0.92, 1.84, 11.87], [0.92, 3.68, 14.01], [-4.58, 9.21, 14.01], [-4.57, 7.35, 16.14], [0.93, 1.84, 16.93], [-4.57, 9.2, 18.52], [0.9, 3.68, 19.18], [0.91, 5.52, 6.6], [2.75, 3.68, 6.6], [2.75, 5.52, 8.78], [0.91, 3.68, 9.52], [2.75, 7.36, 11.08], [0.92, 5.52, 11.87], [0.92, 7.36, 14.01], [2.75, 5.52, 14.01], [2.75, 3.69, 16.13], [0.91, 5.53, 17.02], [2.75, 5.53, 18.59], [0.93, 7.39, 19.18], [0.91, 9.2, 6.6], [2.75, 7.36, 6.6], [2.75, 9.2, 8.78], [0.91, 7.36, 9.52], [2.75, 11.05, 11.08], [0.92, 9.21, 11.87], [0.92, 11.05, 14.01], [2.75, 9.21, 14.01], [2.75, 7.35, 16.13], [0.93, 9.21, 16.93], [2.74, 9.21, 18.52], [0.88, 11.05, 19.19], [0.91, 12.88, 6.6], [2.75, 11.05, 6.6], [-4.58, 5.52, 8.78], [0.91, 11.04, 9.52], [-4.58, 7.36, 11.08], [0.92, 12.89, 11.87], [-6.41, 7.36, 14.01], [-4.58, 5.52, 14.01], [2.74, 11.06, 16.14], [0.91, 12.9, 17.02], [-4.58, 5.52, 18.57], [-6.38, 7.41, 19.2], [4.57, 5.52, 6.6], [-0.91, 11.05, 6.6], [-0.92, 12.88, 8.78], [-2.75, 11.04, 9.52], [6.41, 7.36, 11.08], [4.58, 5.52, 11.87], [4.58, 7.36, 14.01], [-0.92, 12.89, 14.01], [-0.92, 11.05, 16.13], [4.58, 5.52, 17.02], [-0.91, 12.9, 18.61], [4.6, 7.37, 19.18], [4.57, 9.2, 6.6], [6.41, 7.36, 6.6], [-0.92, 1.84, 8.78], [4.58, 7.36, 9.52], [-0.92, 3.68, 11.08], [4.58, 9.21, 11.87], [-2.75, 3.68, 14.01], [-0.92, 1.84, 14.01], [6.41, 7.36, 16.14], [4.56, 9.2, 16.93], [-0.91, 1.84, 18.42], [-2.76, 3.64, 19.2], [4.21, 9.94, 33.71], [5.67, 6.99, 33.72], [-0.91, 1.85, 31.38], [3.49, 7.73, 31.38], [4.22, 9.94, 28.98], [5.69, 6.99, 28.98], [-0.91, 1.84, 26.51], [3.49, 7.73, 26.51], [4.26, 9.93, 24.06], [5.69, 6.99, 24.15], [-0.9, 1.84, 21.15], [3.06, 7.65, 21.67], [-6.05, 8.46, 33.71], [-4.59, 5.52, 33.72], [-3.84, 7.74, 31.38], [0.56, 13.63, 31.38], [-6.04, 8.47, 28.98], [-4.57, 5.52, 28.98], [-3.84, 7.73, 26.51], [0.56, 13.62, 26.51], [-6.08, 8.48, 24.07], [-4.57, 5.52, 23.95], [-4.16, 7.77, 21.64], [0.51, 13.29, 21.63], [2.74, 5.52, 33.71], [-3.12, 9.94, 33.72], [-2.37, 12.16, 31.38], [2.02, 3.32, 31.38], [2.76, 5.52, 28.98], [-3.11, 9.94, 28.98], [-2.37, 12.15, 26.51], [2.02, 3.31, 26.51], [2.75, 5.52, 24.28], [-3.11, 9.94, 24.15], [4.86, 5.21, 21.66], [2.43, 3.4, 21.67], [-0.19, 11.41, 33.71], [1.28, 8.46, 33.72], [2.02, 10.68, 31.38], [-0.91, 9.21, 31.38], [-0.17, 11.41, 28.98], [1.29, 8.47, 28.98], [2.02, 10.68, 26.51], [-0.91, 9.2, 26.51], [-0.19, 11.37, 24.06], [1.29, 8.47, 24.16], [2.34, 10.64, 21.63], [-0.91, 9.21, 21.15], [-1.65, 6.99, 33.71], [-0.19, 4.05, 33.72], [0.56, 6.27, 31.38], [-2.37, 4.79, 31.38], [-1.64, 6.99, 28.98], [-0.17, 4.05, 28.98], [0.56, 6.26, 26.51], [-2.37, 4.78, 26.51], [-1.63, 7.04, 24.07], [-0.18, 4.05, 24.16], [0.64, 5.84, 21.66], [-2.35, 5.13, 21.63]], "relaxed_positions_A": [[-2.75, 5.52, 6.6], [-0.91, 3.68, 6.6], [-0.92, 5.52, 8.78], [-2.75, 3.68, 9.52], [-0.92, 7.36, 11.08], [-2.75, 5.52, 11.87], [-2.75, 7.36, 14.01], [-0.92, 5.52, 14.01], [-0.91, 3.68, 16.14], [-2.74, 5.52, 16.99], [-0.92, 5.52, 18.57], [-2.72, 7.36, 19.21], [-2.75, 9.2, 6.6], [-0.91, 7.36, 6.6], [-0.92, 9.2, 8.78], [-2.75, 7.36, 9.52], [-0.92, 11.05, 11.08], [-2.75, 9.21, 11.87], [-2.75, 11.05, 14.01], [-0.92, 9.21, 14.01], [-0.91, 7.36, 16.14], [-2.75, 9.2, 16.95], [-0.92, 9.2, 18.5], [-2.75, 11.02, 19.23], [0.91, 1.84, 6.6], [-4.58, 7.36, 6.6], [-4.58, 9.2, 8.78], [-6.41, 7.36, 9.52], [2.75, 3.68, 11.08], [0.92, 1.84, 11.87], [0.92, 3.68, 14.01], [-4.58, 9.21, 14.01], [-4.58, 7.36, 16.15], [0.92, 1.85, 16.95], [-4.58, 9.21, 18.55], [0.9, 3.69, 19.23], [0.91, 5.52, 6.6], [2.75, 3.68, 6.6], [2.75, 5.52, 8.78], [0.91, 3.68, 9.52], [2.75, 7.36, 11.08], [0.92, 5.52, 11.87], [0.92, 7.36, 14.01], [2.75, 5.52, 14.01], [2.75, 3.69, 16.16], [0.91, 5.52, 17.01], [2.75, 5.52, 18.58], [0.92, 7.39, 19.23], [0.91, 9.2, 6.6], [2.75, 7.36, 6.6], [2.75, 9.2, 8.78], [0.91, 7.36, 9.52], [2.75, 11.05, 11.08], [0.92, 9.21, 11.87], [0.92, 11.05, 14.01], [2.75, 9.21, 14.01], [2.75, 7.36, 16.16], [0.92, 9.21, 16.95], [2.74, 9.2, 18.55], [0.89, 11.06, 19.21], [0.91, 12.88, 6.6], [2.75, 11.05, 6.6], [-4.58, 5.52, 8.78], [0.91, 11.04, 9.52], [-4.58, 7.36, 11.08], [0.92, 12.89, 11.87], [-6.41, 7.36, 14.01], [-4.58, 5.52, 14.01], [2.75, 11.05, 16.15], [0.91, 12.89, 16.99], [-4.58, 5.52, 18.55], [-6.39, 7.39, 19.21], [4.57, 5.52, 6.6], [-0.91, 11.05, 6.6], [-0.92, 12.88, 8.78], [-2.75, 11.04, 9.52], [6.41, 7.36, 11.08], [4.58, 5.52, 11.87], [4.58, 7.36, 14.01], [-0.92, 12.89, 14.01], [-0.92, 11.05, 16.14], [4.58, 5.52, 17.01], [-0.91, 12.89, 18.57], [4.6, 7.36, 19.23], [4.57, 9.2, 6.6], [6.41, 7.36, 6.6], [-0.92, 1.84, 8.78], [4.58, 7.36, 9.52], [-0.92, 3.68, 11.08], [4.58, 9.21, 11.87], [-2.75, 3.68, 14.01], [-0.92, 1.84, 14.01], [6.41, 7.36, 16.14], [4.58, 9.2, 16.95], [-0.92, 1.84, 18.5], [-2.76, 3.65, 19.21], [4.2, 9.94, 33.88], [5.67, 6.99, 33.88], [-0.91, 1.85, 31.54], [3.48, 7.74, 31.54], [4.22, 9.94, 29.15], [5.68, 7.0, 29.15], [-0.91, 1.84, 26.68], [3.48, 7.73, 26.68], [4.25, 9.93, 24.16], [5.69, 6.98, 24.35], [-0.91, 1.84, 21.26], [3.05, 7.69, 21.72], [-6.06, 8.47, 33.88], [-4.59, 5.52, 33.88], [-3.84, 7.74, 31.54], [0.55, 13.63, 31.54], [-6.04, 8.47, 29.15], [-4.58, 5.52, 29.15], [-3.84, 7.73, 26.68], [0.55, 13.62, 26.68], [-6.08, 8.48, 24.16], [-4.58, 5.52, 23.98], [-4.12, 7.76, 21.69], [0.5, 13.35, 21.67], [2.74, 5.52, 33.88], [-3.13, 9.94, 33.88], [-2.38, 12.16, 31.54], [2.02, 3.32, 31.54], [2.75, 5.52, 29.15], [-3.11, 9.94, 29.15], [-2.38, 12.15, 26.68], [2.02, 3.31, 26.68], [2.75, 5.52, 24.36], [-3.14, 9.93, 24.31], [4.87, 5.23, 21.71], [2.45, 3.35, 21.72], [-0.19, 11.41, 33.88], [1.27, 8.47, 33.88], [2.02, 10.69, 31.54], [-0.91, 9.21, 31.54], [-0.18, 11.41, 29.15], [1.29, 8.47, 29.15], [2.02, 10.68, 26.68], [-0.91, 9.2, 26.68], [-0.2, 11.38, 24.14], [1.31, 8.48, 24.31], [2.29, 10.65, 21.69], [-0.91, 9.2, 21.26], [-1.66, 6.99, 33.88], [-0.2, 4.05, 33.88], [0.55, 6.27, 31.54], [-2.38, 4.79, 31.54], [-1.64, 7.0, 29.15], [-0.18, 4.05, 29.15], [0.55, 6.26, 26.68], [-2.38, 4.79, 26.68], [-1.63, 7.03, 24.14], [-0.19, 4.07, 24.35], [0.62, 5.82, 21.71], [-2.33, 5.07, 21.67]], "largest_force_eV_per_A": 0.017}, "notes_on_the_results": {"warnings": ["Alone, the slab of ZrSi₂ has rearranged, moving an atom of Si by 1.4 Å. Its bare levels are that slab's, and the work is measured against it."]}, "run_times": ["structure search with the learned potential PET-MAD and D3 (156 atoms): 230 s on 16 vCPUs (Intel Xeon).", "r²SCAN+rVV10 relaxation of a slab in our DFT code, 7 runs (60 to 156 atoms): 66 to 324 s each on 16 vCPUs (AMD EPYC).", "r²SCAN+rVV10 single point of a slab in our DFT code, 3 runs (156 atoms): 155 to 266 s each on 60 vCPUs (AMD EPYC).", "r²SCAN+rVV10 single point of a slab in our DFT code, 4 runs (60 to 96 atoms): 96 to 170 s each on 16 vCPUs (AMD EPYC, Intel Xeon)."]}